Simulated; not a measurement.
{"formula": "ZrS2", "space_group": "P-3m1", "property": "the cohesive energy", "method": {"name": "diffusion Monte Carlo on cohesion, starting from the crystal as relaxed in r²SCAN+rVV10", "program": "QMCPACK 4.4.0; Quantum ESPRESSO 7.5", "as_run": ["QMCPACK calculated the energy by diffusion Monte Carlo, with the nodes of LDA's orbitals, for the structure that r²SCAN+rVV10 relaxed, and moved no atom."], "by_quantity": ["cohesive energy: diffusion Monte Carlo"], "in_general": "Fixed-node diffusion Monte Carlo on LDA's orbitals with ccECP pseudopotentials, extrapolated from two supercells and two time steps, without vibrations or spin–orbit coupling. In our tests this set-up missed twelve simple crystals' measurements without zero-point energy (Goldzak et al., 2022) by 0.05 eV per atom on average and 0.12 at most. r²SCAN's average was 0.06. This set-up missed some compounds of Ti or later groups' metals by up to 0.8. Quantum ESPRESSO gives the crystal's orbitals and size corrections, and QMCPACK its energy. The free atoms are QMCPACK's on PySCF's orbitals, or PySCF's alone for H, Li, Be, Na and Mg. Our own scripts extrapolate the energies.", "caveats": ["Spin–orbit coupling, which is left out, lowers the free atoms by about 0.05 eV per atom, by measured or calculated levels, so the cohesive energy of ZrS₂ is too high by up to about that much, here and in a functional alike.", "The error is that of the walks' statistics and of the extrapolation from two supercells to an endless crystal, with an allowance for the fixed nodes and the pseudopotentials. That allowance, 0.06 eV per atom, mostly cancels between two forms of one formula. But a run scatters by about 0.02, or about its statistical error where that is larger, and such scatter doesn't cancel."]}, "notes": ["QMCPACK calculated the energy by diffusion Monte Carlo, with the nodes of LDA's orbitals, for the structure that r²SCAN+rVV10 relaxed, and moved no atom.", "The error is that of the walks' statistics and of the extrapolation from two supercells to an endless crystal, with an allowance for the fixed nodes and the pseudopotentials. That allowance, 0.06 eV per atom, mostly cancels between two forms of one formula. But a run scatters by about 0.02, or about its statistical error where that is larger, and such scatter doesn't cancel. The statistical error is a chosen aim, which longer walks would lower."], "values": {"cohesive_energy_by_diffusion_Monte_Carlo_in_eV_per_atom": 5.75, "correction_by_diffusion_Monte_Carlo_to_the_cohesive_energy_in_eV_per_atom": -0.09}, "structure": {"cell": {"a": 3.674, "c": 5.86}, "sites": [["Zr", "1a", 0, 0, 0], ["S", "2d", "1/3", "2/3", 0.2462]], "relaxed_in": "r²SCAN+rVV10", "starting_structure": "a calculated one from the Materials Project"}, "notes_on_the_results": {"notes": ["Cohesive energy by diffusion Monte Carlo: 5.75 ± 0.08 eV per atom, from free atoms with the same pseudopotentials, without zero-point motion.", "r²SCAN+rVV10 itself gives 5.84 eV per atom, so the correction by diffusion Monte Carlo is −0.09 ± 0.08.", "The walks were in supercells of 9 and 36 atoms at a time step of 0.025 Ha⁻¹, and in the smaller at 0.05 too. Their cohesive energies were first corrected in LDA, by −0.050 and +0.013 eV per atom for their k-points, and by −0.726 and −0.182 for their size, after Kwee, Zhang and Krakauer (2008). The extrapolation to an endless crystal then changes the larger's by +0.020, and that to no time step by −0.017. The walks' statistics alone give an error of 0.039. Spin–orbit coupling, which is left out, lowers the free atoms by about 0.05 eV per atom, by measured or calculated levels, so the cohesive energy of ZrS₂ is too high by up to about that much, here and in a functional alike."], "on_the_method": {"uncertainty_of_the_calculation": {"cohesive energy": "0.08 eV per atom"}}}, "run_times": {"this_calculation": ["Quantum ESPRESSO, LDA ground states without and with the KZK finite-size correction (3 atoms, 144 k-points, 230 Ry cutoff): 28 s on 16 vCPUs (AMD EPYC)."]}}